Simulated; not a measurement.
{"material": "amorphous HfO₂", "defect": "interstitial Br", "method": "These results are calculated by density functional theory, in the hybrid HSE06 unless a key names another functional. The film is modelled by 6 periodic cells, with no surface, which were chosen from 12 for a low energy and a wide gap. First the learned potential PET-MAD-S 1.6 quenched them from the melt at about 70 K/ps, with springs to keep hot anions from pairing. r²SCAN then aged each by keeping whichever of over 100 local disturbances lowered it, and r²SCAN+rVV10 relaxed it to zero stress. Plain r²SCAN then relaxed its atoms once more. Each site is a random hollow of a cell. The film only relaxes about the defect, and isn't melted or annealed with it, so an impurity that was there during growth may be bonded otherwise. The search can move the defect by a bond or more, and to another place at each charge. Our plane-wave PAW DFT code relaxed each charge at fixed volume and spin, first in r²SCAN (500 eV) from distorted starts and from the neighbouring charges' structures, and then in HSE06 (450 eV) from the best of those, at Γ. Spin–orbit coupling and zero-point motion are left out. Charged cells have Kumagai and Oba's correction, and vertical levels that of Gake et al., both in our own code, with the film's dielectric constants from perturbation theory in r²SCAN, at Γ in one to three of its cells.", "known_error": "In our tests, mostly on vacancies, H and main-group guests in oxides and nitrides, a site's thermodynamic level in HSE06 moved by 0.05 eV in VASP at the same structures (root mean square), by 0.2 in a cell four times as large, and by 0.2 with 60% more starts, which moved a mean of six sites by 0.1. Most hardly moved, and a few by 1 eV or more. Those starts moved HSE06's vertical levels by 0.4 eV, and formation energies in both HSE06 and r²SCAN by 0.2, apart from two sites in Si₃N₄. Where we compared them, HSE06's gaps of such cells lay from about 1.5 eV under measured ones (SiO₂ and AlN) to about 1 over (Nb₂O₅), so whether a level near an edge is in a real film's gap isn't settled.", "check_against_measurements": "In HSE06, eleven vertical levels in amorphous oxides were 0.9 eV from measured absorption, photoemission and detrapping energies (root mean square), which misses our bar of 0.6, though an absorption also has the attraction that these leave out. The error in a change was 1.2 eV, against 2.1 for predicting none. HSE06's thermodynamic levels in two silicate glasses failed against redox potentials in melts: under 80% of pairs were in order, and changes were worse than predicting none. A melt compensates each charge and these cells don't, and the errors follow the defect's charge, by about 1 eV for each unit.", "definitions": "A level is the Fermi level at which two relaxed charges are equal in energy, whatever barrier lies between them. A vertical level keeps the atoms of its first charge, and has no attraction between electron and hole. Each method's edges are its own highest filled and lowest empty levels of the same cell with nothing added. They can be tail states, and they and the film's own traps can lie on the miscoordinated atoms that a fast quench leaves. U is the level at which a charge gains an electron less that at which it loses one. It is given only at sites where every carrier is on or beside the defect, so its mean needn't be the difference of the mean levels. A carrier counts as spread if under about half of it lies in a sphere of 15 atoms' volume. So small a cell can't hold a shallow, hydrogen-like state. A state with no unpaired electron is spin-restricted. Each method has its own state of each charge, which is the lowest that it found, except that one with a spread carrier has to be 0.7 eV lower to count, and one with a carrier trapped elsewhere 0.5 eV. Charges that weren't tried can be lower, as the film itself can trap further carriers. A bond is any contact within 0.45 Å of the covalent radii's sum that no third atom bridges at over 80°. Formation energies have the Fermi level at the method's own valence edge, and exchange atoms with solid Br₂. They leave out what the glass itself gained, where undoing the defect shows a gain. An atom's spin or share is that in its Voronoi cell.", "charges_tried": ["+1", "0", "−1"], "site": "3 of 6", "place_angstrom": [1.4, 5.12, 2.6], "the_host_cells_atoms_by_number_of_bonds_in_r2scan": {"Hf": {"5": 1, "6": 13, "7": 21, "8": 1}, "O": {"2": 1, "3": 49, "4": 21, "5": 1}}, "structure_before_relaxing_made_from_the_r2scan_host": {"lattice_angstrom": [[10.938, -0.028, -0.03], [-0.025, 11.198, -0.152], [-0.032, -0.155, 10.97]], "positions_angstrom": {"Hf1": [6.68, 6.66, 3.52], "Hf2": [5.98, 1.16, 1.39], "Hf3": [10.53, 9.28, 6.73], "Hf4": [8.79, 0.35, 9.76], "Hf5": [5.12, 8.15, 1.07], "Hf6": [5.06, 5.29, 9.14], "Hf7": [2.03, 9.23, 1.51], "Hf8": [10.78, 1.2, 7.3], "Hf9": [0.88, 11.02, 4.26], "Hf10": [2.1, 4.07, 8.31], "Hf11": [7.64, 8.37, 9.2], "Hf12": [6.44, 10.15, 6.79], "Hf13": [2.28, 2.23, 1.56], "Hf14": [10.41, 8.07, 0.11], "Hf15": [1.04, 5.84, 5.53], "Hf16": [5.57, 2.1, 8.78], "Hf17": [10.15, 6.3, 8.27], "Hf18": [4.31, 5.18, 5.21], "Hf19": [4.87, 4.41, 1.29], "Hf20": [6.79, 6.37, 6.71], "Hf21": [10.22, 4.42, 2.96], "Hf22": [9.7, 7.99, 3.35], "Hf23": [2.2, 5.89, 10.92], "Hf24": [1.15, -0.02, 10.28], "Hf25": [4.48, 10.11, 9.85], "Hf26": [7.17, 3.62, 3.73], "Hf27": [3.73, 8.35, 4.34], "Hf28": [1.99, 2.65, 5.27], "Hf29": [8.8, 1.16, 4.87], "Hf30": [8.14, 5.59, 0.51], "Hf31": [3.17, 10.43, 6.83], "Hf32": [6.45, 10.24, 3.34], "Hf33": [9.12, 10.87, 1.59], "Hf34": [5.0, 1.33, 5.14], "Hf35": [8.44, 3.49, 8.12], "Hf36": [10.64, 3.07, 10.77], "O37": [4.13, 3.11, 4.81], "O38": [10.12, 0.3, 3.44], "O39": [2.72, 10.81, 8.86], "O40": [5.93, 8.7, 10.24], "O41": [3.45, 8.84, 10.97], "O42": [2.77, 8.72, 6.07], "O43": [6.44, 3.84, 8.11], "O44": [6.55, 6.6, 8.76], "O45": [6.88, 2.2, 5.1], "O46": [9.47, 10.98, 6.2], "O47": [2.85, 4.48, 1.15], "O48": [9.28, 4.02, 1.08], "O49": [10.67, 6.25, 3.95], "O50": [9.57, 6.83, 1.56], "O51": [7.49, 10.39, 8.51], "O52": [5.23, 0.78, 10.31], "O53": [7.72, 0.53, 11.42], "O54": [2.3, 9.81, 3.5], "O55": [0.19, 7.32, 6.65], "O56": [2.79, 6.46, 4.64], "O57": [10.61, 10.83, 8.56], "O58": [3.47, 7.97, 2.3], "O59": [5.57, 10.28, 1.34], "O60": [8.95, 9.64, -0.3], "O61": [5.37, 0.91, 7.2], "O62": [8.14, 7.46, 4.57], "O63": [7.1, 8.33, 7.02], "O64": [10.7, 9.17, 4.68], "O65": [1.09, 4.36, 10.06], "O66": [9.1, 3.02, 3.86], "O67": [0.47, 6.8, 9.77], "O68": [8.19, 9.33, 2.62], "O69": [4.89, 10.07, 5.2], "O70": [5.29, 7.09, 5.11], "O71": [1.27, 7.32, 1.15], "O72": [0.41, 4.92, 7.39], "O73": [1.51, 1.97, 10.61], "O74": [8.54, 5.43, 7.22], "O75": [4.37, 6.29, 0.14], "O76": [7.69, 0.67, 2.88], "O77": [10.01, 2.09, 9.04], "O78": [4.01, 3.38, 8.98], "O79": [9.32, 4.5, 9.63], "O80": [0.77, 4.07, 4.46], "O81": [5.13, 5.16, 3.13], "O82": [9.46, 8.28, 8.15], "O83": [4.26, 2.41, 1.27], "O84": [7.54, 1.86, 9.11], "O85": [6.68, 6.8, 1.4], "O86": [0.9, 9.48, -0.3], "O87": [7.26, 10.9, 5.1], "O88": [6.61, 5.03, 5.09], "O89": [9.15, 2.34, 6.62], "O90": [2.61, 4.49, 6.27], "O91": [5.66, 8.41, 3.12], "O92": [1.95, 1.58, 3.46], "O93": [3.05, 0.81, 5.67], "O94": [2.23, 11.33, 0.97], "O95": [5.2, 0.71, 3.31], "O96": [0.23, 1.56, 5.35], "O97": [3.02, 5.78, 8.99], "O98": [1.09, 10.68, 6.47], "O99": [4.92, 5.58, 7.08], "O100": [10.31, 0.84, 0.31], "O101": [0.56, 3.38, 1.78], "O102": [10.72, 9.29, 1.93], "O103": [6.3, 4.62, -0.23], "O104": [8.11, 5.24, 2.87], "O105": [4.79, 9.66, 7.92], "O106": [6.48, 3.09, 1.97], "O107": [8.74, 6.89, 10.13], "O108": [1.59, 2.31, 7.4], "Br109": [1.4, 5.12, 2.6]}}, "gap_in_hse06_ev": 5.76, "gap_in_r2scan_ev": 4.62, "levels": [{"charges": "+1/0", "above_valence_edge_in_hse06_ev": 2.65, "below_conduction_edge_in_hse06_ev": 3.1, "above_valence_edge_in_r2scan_ev": 1.67}, {"charges": "0/−1", "above_valence_edge_in_hse06_ev": 1.07, "below_conduction_edge_in_hse06_ev": 4.69, "above_valence_edge_in_r2scan_ev": 0.39}, {"charges": "+1/−1", "above_valence_edge_in_hse06_ev": 1.86, "below_conduction_edge_in_hse06_ev": 3.9, "above_valence_edge_in_r2scan_ev": 1.03}], "vertical_levels": [{"from_charge": "0", "to_charge": "−1", "above_valence_edge_in_hse06_ev": 2.7, "below_conduction_edge_in_hse06_ev": 3.06}], "u_by_charge_in_hse06_ev": {"0": -1.59}, "states_in_hse06": [{"charge": "+1", "unpaired_electrons": 0, "carriers": "on or beside the defect", "lowest_of_the_charges_tried_at_fermi_levels": "below 1.86 eV", "formation_energy_in_r2scan_ev": 0.16, "correction_included_in_hse06_ev": 0.31, "bonds_of_the_added_Br": "O at 1.82, O at 2.17, Hf at 2.68, Hf at 3.04 Å", "new_bonds_between_anions": ["O47–Br109 at 1.82 Å"], "unpaired_electrons_tried_in_either_method": [0, 2], "starts": {"HSE06": 1, "r²SCAN": 22}, "largest_force_ev_per_angstrom": 0.008, "relaxed_positions_of_atoms_that_moved_over_0.15_angstrom": {"Hf13": [2.28, 2.06, 1.64], "Hf19": [4.94, 4.26, 1.28], "Hf23": [2.27, 6.5, 10.48], "Hf25": [4.35, 10.07, 9.95], "Hf36": [10.84, 3.24, 10.71], "O40": [5.8, 8.58, 10.16], "O41": [3.26, 8.44, 10.8], "O47": [2.94, 4.07, 2.05], "O48": [9.49, 4.23, 1.0], "O50": [9.48, 6.99, 1.59], "O59": [5.22, 10.23, 1.07], "O65": [1.36, 4.53, 10.09], "O67": [0.48, 7.03, 9.64], "O71": [1.14, 7.43, 1.13], "O75": [4.29, 6.04, 0.13], "O79": [9.55, 4.56, 9.48], "O83": [4.26, 2.33, 1.1], "O92": [1.95, 1.43, 3.51], "O93": [3.12, 0.87, 5.79], "O94": [2.39, 11.22, 0.84], "O97": [3.16, 5.93, 8.75], "O99": [5.05, 5.52, 7.0], "O100": [10.29, 0.69, 0.35], "O101": [0.51, 3.12, 1.78], "O105": [4.77, 9.8, 7.99], "Br109": [1.95, 5.59, 1.95]}}, {"charge": "0", "unpaired_electrons": 1, "carriers": "on or beside the defect", "formation_energy_in_r2scan_ev": 1.83, "bonds_of_the_added_Br": "Hf at 2.88, Hf at 2.94 Å", "atoms_with_most_spin": [{"atom": "O101", "spin": 0.46, "from_the_added_atom_angstrom": 2.4, "bonds": "Hf at 2.15, Hf at 2.20, Hf at 2.23 Å"}, {"atom": "Br109", "spin": 0.45}], "unpaired_electrons_tried_in_either_method": [1], "starts": {"HSE06": 1, "r²SCAN": 20}, "largest_force_ev_per_angstrom": 0.014, "relaxed_positions_of_atoms_that_moved_over_0.15_angstrom": {"Hf6": [5.24, 5.31, 9.11], "Hf10": [2.31, 4.07, 8.19], "Hf13": [2.34, 1.91, 1.62], "Hf16": [5.41, 2.18, 8.83], "Hf19": [5.1, 4.28, 1.03], "Hf20": [6.91, 6.42, 6.6], "Hf23": [2.3, 6.35, 10.57], "Hf30": [8.28, 5.72, 0.61], "Hf36": [10.87, 3.25, 10.65], "O41": [3.34, 8.54, 10.84], "O44": [6.68, 6.63, 8.69], "O47": [4.55, 3.72, -0.84], "O48": [9.6, 4.2, 1.02], "O50": [9.6, 7.02, 1.59], "O59": [5.41, 10.24, 1.31], "O65": [1.43, 4.49, 10.12], "O67": [0.59, 6.98, 9.61], "O72": [0.59, 5.04, 7.39], "O78": [3.91, 2.96, 7.78], "O79": [9.63, 4.53, 9.46], "O81": [5.34, 5.06, 3.0], "O83": [4.22, 2.41, 1.44], "O85": [6.8, 6.97, 1.43], "O94": [2.4, 11.2, 0.85], "O97": [3.24, 5.82, 8.8], "O99": [5.08, 5.57, 7.01], "O101": [0.74, 3.34, 1.8], "O103": [6.67, 4.88, -0.17], "O106": [6.59, 3.02, 1.76], "O108": [1.38, 2.43, 7.36], "Br109": [2.49, 4.92, 2.07]}}, {"charge": "−1", "unpaired_electrons": 0, "lowest_of_the_charges_tried_at_fermi_levels": "above 1.86 eV", "formation_energy_in_r2scan_ev": 2.22, "correction_included_in_hse06_ev": -0.17, "bonds_of_the_added_Br": "Hf at 2.73, Hf at 2.79, Hf at 2.95 Å", "unpaired_electrons_tried_in_either_method": [0], "starts": {"HSE06": 1, "r²SCAN": 12}, "largest_force_ev_per_angstrom": 0.037, "relaxed_positions_of_atoms_that_moved_over_0.15_angstrom": {"Hf6": [5.22, 5.34, 9.15], "Hf10": [2.29, 4.05, 8.19], "Hf13": [2.25, 2.0, 1.65], "Hf16": [5.4, 2.19, 8.84], "Hf19": [5.06, 4.28, 1.07], "Hf23": [2.25, 6.2, 10.64], "Hf30": [8.25, 5.78, 0.62], "Hf36": [10.83, 3.17, 10.69], "O41": [3.39, 8.69, 10.9], "O43": [6.45, 3.87, 8.26], "O47": [4.53, 3.74, -0.83], "O48": [9.63, 4.36, 0.97], "O50": [9.56, 7.1, 1.57], "O65": [1.39, 4.43, 10.11], "O67": [0.58, 6.92, 9.63], "O72": [0.58, 5.02, 7.37], "O78": [3.89, 2.94, 7.78], "O79": [9.63, 4.49, 9.41], "O81": [5.39, 5.05, 3.03], "O83": [4.2, 2.4, 1.44], "O85": [6.78, 7.01, 1.45], "O97": [3.19, 5.79, 8.84], "O101": [0.46, 3.04, 1.78], "O103": [6.63, 4.91, -0.14], "O106": [6.58, 3.03, 1.77], "O108": [1.37, 2.41, 7.36], "Br109": [2.58, 4.91, 2.03]}}]}